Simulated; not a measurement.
{"formula": "Cd2P3Cl", "space_group": "C2/c", "property": "relaxed structure and formation energy", "method": {"name": "r²SCAN", "program": "dft", "known_error": "On compounds other than oxides and halides in our tests, it missed measured formation enthalpies by 0.06 eV per atom and volumes by 1.6% on average. Its competing phases and elements may have used any of our builds. Put on one zero, their energies agreed within 0.13 meV per atom in nine of ten, but about one magnetic run in fifty ended in another state."}, "notes": ["The hull is built from a list of measured and predicted phases of these elements, in the same method. Most of those were relaxed by a learned potential and then loosely by DFT, which in a few left the potential's cell as it was.", "A label such as P1 counts that element's sites, in the structure's order.", "The formation energy is relative to hcp Cd, black P (measured enthalpies usually start from red P or else from white P, which lies higher) and Cl₂ molecules.", "The gap in r²SCAN is typically 20 to 30% too narrow, by our tests."], "values": {"formation_energy_eV_per_atom": -0.495, "energy_above_hull_meV_per_atom": 2, "cohesive_energy_eV_per_atom": 2.76, "band_gap_eV": 1.48, "gap_is_direct": false, "least_direct_gap_eV": 1.92, "density_g_per_cm3": 4.32, "volume_Å3_per_atom": 22.63, "magnetic_order": "none", "dimensions_of_bonding": 3, "is_polar": false, "nearest_neighbours_Å": {"P–P": 2.19, "Cd–P": 2.54, "Cd–Cl": 2.72}, "neighbours": {"Cd": "3 P (1 at 2.54, 1 at 2.57 and 1 at 2.65 Å) and 1 Cl at 2.72 Å [CdP₃Cl, with angles of 91 to 148°]", "P1": "2 P at 2.20 Å (104° apart) and 2 Cd at 2.54 Å", "P2": "2 P at 2.19 and 2.20 Å (99° apart) and 2 Cd at 2.57 and 2.65 Å", "Cl": "2 Cd at 2.72 Å (90° apart)"}, "shortest_distances_of_other_pairs_Å": {"Cd–Cd": 3.69}, "lowest_mixture_of_other_formulas": [{"formula": "CdP2", "space_group": "P4_12_12", "share_of_atoms": 0.75, "formation_energy_eV_per_atom": -0.203, "structure_is_from": "the Materials Project"}, {"formula": "CdCl2", "space_group": "R-3m", "share_of_atoms": 0.25, "formation_energy_eV_per_atom": -1.378, "structure_is_from": "the Materials Project"}], "energy_above_that_mixture_meV_per_atom": 2}, "measured": ["The calculation began from the structure of COD 1001297 (Rebbah et al., Materials Research Bulletin, 1981, doi:10.1016/0025-5408(81)90118-5).", "Measured: band gap 1.87 eV (powder).", "Measured on Cd2P3Cl (Cc): volume 22.13 Å³/atom (diffraction)."], "structure": {"cell": {"a": 8.027, "b": 9.055, "c": 7.6, "beta": 100.57}, "sites": [["Cd", "8f", 0.2433, 0.1513, 0.2867], ["P", "4e", 0, 0.8038, 0.25], ["P", "8f", 0.1159, 0.0463, 0.9653], ["Cl", "4e", 0, 0.3634, 0.25]], "relaxed_in": "r²SCAN", "before_relaxation": {"source": "a measured one from the Crystallography Open Database", "space_group": "Cc", "cell": {"a": 7.969, "b": 8.984, "c": 7.554, "beta": 100.8}, "sites": [["Cd", "4a", 0, 0.144, 0], ["Cd", "4a", 0.006, 0.351, 0.42], ["P", "4a", 0.122, 0.454, 0.738], ["P", "4a", 0.248, 0.296, 0.958], ["P", "4a", 0.372, 0.455, 0.18], ["Cl", "4a", 0.259, 0.155, 0.416]]}}, "notes_on_the_results": {"notes": ["DFT reaches this structure both by itself and after a learned potential has taken the relaxation's first steps. No distortion of lower symmetry was looked for, except any that an order of spins or orbitals brings, so the crystal may be unstable against one.", "The crystal's relaxation began in space group Cc with 12 atoms in the primitive cell, and ended within 0.03 Å of the higher symmetry of space group C2/c.", "Through its 3 P and 1 Cl, Cd shares corners with 4 Cd (Cd–Cl/P–Cd 90 to 128°).", "No other structure of this formula was found to lie lower.", "The relaxed crystal is itself among the listed phases, one from the Materials Project, and the Materials Project or the COD lists a sample in that entry's space group, which needn't be the relaxed crystal's.", "No moments survive from a start with parallel spins.", "The band gap is indirect, from a point near k = (0.73, 0, −0.23) to a point near k = (0, 0.56, 0). The least direct gap lies at the zone-boundary point k = (0, 1, 0). Here k is in the reciprocal axes of the conventional cell."]}, "run_times": {"relaxation_and_ground_state": ["r²SCAN single point, 2 runs (12 atoms, 36 k-points, spin-polarised): 19 to 22 s each on 4 vCPUs (AMD EPYC).", "r²SCAN relaxation, 2 runs (12 atoms): 23 s (30 k-points, 6 steps) and 28 s (36 k-points, 7 steps) on 4 vCPUs (AMD EPYC).", "r²SCAN relaxation (12 atoms, 144 k-points, 2 steps): 14 s on 16 vCPUs (AMD EPYC).", "r²SCAN single point with band energies (12 atoms, 36 k-points, bands at 86 k-points): 12 s on 16 vCPUs (AMD EPYC).", "r²SCAN single point with band energies, 2 runs (12 atoms, 36 k-points): 17 s (bands at 25 k-points) and 33 s (bands at 33 k-points) on 4 vCPUs (AMD EPYC).", "Together these used 16 vCPU-minutes."]}}